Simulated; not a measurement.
{"formula": "La2Pd6P", "space_group": "R-3m", "property": "Bader charges", "method": {"name": "r²SCAN, with Bader's analysis of the density", "program": "our DFT code", "known_error": "In our tests on over 100 crystals, our DFT code's and VASP's mean charges of an element differed by 0.01 e in the median, and by about 0.3 e at most, in perchlorates, where our DFT code's match a calculation with all the electrons."}, "notes": ["A Bader charge is not an oxidation state: in a salt it's usually smaller, and in an alloy it also counts how the atoms share the space.", "Our own script averages the atoms' charges, and gives any maximum of the density on a bond between two like atoms of a non-metal or metalloid to those atoms.", "Electrons between the atoms, as in an electride, count as an atom's unless the density has a maximum there."], "values": {"mean_charges_e": {"La": 1.59, "Pd": -0.47, "P": -0.34}, "mean_basin_volumes_Å3": {"La": 19.8, "Pd": 18.6, "P": 15.4}}, "structure": {"cell": {"a": 5.811, "c": 17.119}, "sites": [["La", "6c", 0, 0, 0.2669], ["Pd", "18h", 0.1638, 0.8362, 0.566], ["P", "3a", 0, 0, 0]], "relaxed_in": "r²SCAN", "starting_structure": "a calculated one from the Alexandria database"}, "ground_state": {"method": "r²SCAN", "program": "our DFT code", "energy_above_hull_meV_per_atom": 28, "magnetic_order": "none"}, "run_times": {"this_property": ["Our DFT code, r²SCAN single point with Bader charges (9 atoms, 675 k-points): 29 s on 4 vCPUs (AMD EPYC)."]}}